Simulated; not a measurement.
{"formula": "RbCdP", "space_group": "P6_3/mmc", "property": "Bader charges", "method": {"name": "r²SCAN+rVV10, with Bader's analysis of the density", "program": "our DFT code", "known_error": "In our tests on over 100 crystals, our DFT code's and VASP's mean charges of an element differed by 0.01 e in the median, and by about 0.3 e at most, in perchlorates, where our DFT code's match a calculation with all the electrons."}, "notes": ["A Bader charge is not an oxidation state: in a salt it's usually smaller, and in an alloy it also counts how the atoms share the space.", "Our own script averages the atoms' charges, and gives any maximum of the density on a bond between two like atoms of a non-metal or metalloid to those atoms."], "caution": "The crystal's structure or ground state is in some doubt; see the notes after the results.", "structure": {"cell": {"a": 4.4, "c": 10.516}, "sites": [["Rb", "2a", 0, 0, 0], ["Cd", "2c", "1/3", "2/3", 0.25], ["P", "2d", "1/3", "2/3", 0.75]], "relaxed_in": "r²SCAN+rVV10", "starting_structure": "a calculated one, made by putting other elements into a structure from the Materials Project or the Crystallography Open Database and relaxing it with the learned potential PET-OMat"}, "values": {"mean_charges_e": {"Rb": 0.75, "Cd": 0.39, "P": -1.14}, "mean_basin_volumes_Å3": {"Rb": 28.5, "Cd": 25.4, "P": 34.3}}, "ground_state": {"method": "r²SCAN+rVV10", "program": "our DFT code", "energy_above_hull_meV_per_atom": 13, "magnetic_order": "none"}, "notes_on_the_results": {"notes": ["The remaining notes are on the crystal's structure and ground state.", "The crystal lies 13 meV per atom above another structure of this formula, one from Alexandria in space group P4/nmm.", "At its size, the gap in r²SCAN+rVV10 is typically 20 to 40% too narrow, by our tests, and can be under half the real one."]}, "run_times": {"this_property": ["Our DFT code, r²SCAN+rVV10 single point with Bader charges (6 atoms, 324 k-points): 22 s on 4 vCPUs (Intel Xeon)."]}}